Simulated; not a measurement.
{"formula": "MoSi2", "space_group": "I4/mmm", "property": "the elastic constants, and the bulk, shear and Young's moduli, in a hybrid", "method": {"name": "small strains in a hybrid, starting from the crystal as relaxed in r²SCAN0", "program": "dft", "run_in": "r²SCAN0", "as_run": ["The DFT code strained the relaxed crystal in r²SCAN0. Its stresses are corrected for a coarse k-mesh by runs of r²SCAN. r²SCAN has next to no gap there, so that correction is rough. With unscreened exchange a metal's shear constants may be further off."], "in_general": "The crystal is strained slightly along each independent direction, in the hybrid that relaxed it and its own magnetic order. Each cell's atoms are relaxed on a coarse k-mesh, and r²SCAN's change of stress on a fine one corrects for that, except in a magnetic or correlated insulator, or where a strain nearly closes r²SCAN's gap. The moduli are Hill's means at 0 K. The DFT code relaxes the crystal and each strained cell's atoms, and gives the stresses. Our own scripts combine them and fit the constants.", "caveats": ["Those differ slightly, which adds to the error of any difference between the runs, and can by itself fail a check."]}, "caution": "Some of these results are doubtful; see the notes after them.", "values": {"bulk_modulus_in_GPa": 241, "shear_modulus_in_GPa": 218, "Young's_modulus_in_GPa": 503}, "structure": {"cell": {"a": 3.18, "c": 7.77}, "sites": [["Mo", "2a", 0, 0, 0], ["Si", "4e", 0, 0, 0.3364]], "relaxed_in": "r²SCAN0", "starting_structure": "a measured one from the Crystallography Open Database"}, "notes_on_the_results": {"notes": ["The DFT code strained the relaxed crystal in r²SCAN0. Its stresses are corrected for a coarse k-mesh by runs of r²SCAN. r²SCAN has next to no gap there, so that correction is rough. With unscreened exchange a metal's shear constants may be further off.", "Elastic constants in GPa (atoms relaxed under strains of about 2%, x along a and y in the plane of a and b): C₁₁ = 471, C₁₂ = 122, C₁₃ = 99.6, C₃₃ = 589, C₄₄ = 238, C₆₆ = 222.", "A polycrystal, by Hill's mean: bulk modulus 241 GPa, shear modulus 218 GPa, Young's modulus 503 GPa, Poisson's ratio 0.15.", "With 864 k-points on the coarse mesh in place of 576, the bulk and shear moduli are 241 and 220 GPa, and single strains' stiffnesses move by up to 3%.", "Held at the hybrid's lattice and not its own, and with its atoms relaxed, r²SCAN gives a bulk modulus of 240 GPa and a shear modulus of 206 GPa."], "on_the_method": {"caveats": ["With 864 k-points on the coarse mesh in place of 576, the bulk and shear moduli are 241 and 220 GPa, and single strains' stiffnesses move by up to 3%."]}}, "run_times": {"this_calculation": ["r²SCAN relaxation in a fixed cell for the elastic constants, 5 runs (3 atoms, 23×23×23 k-mesh): from 13 s (3 steps) to 2.2 min (4 steps) on 16 vCPUs, summing to 4.3 min.", "r²SCAN0 relaxation in a fixed cell for the elastic constants, 4 runs (3 atoms, 576 k-points): from 72 s to 4.3 min (both of those: 4 steps) on 16 vCPUs, summing to 9.8 min.", "r²SCAN single point for the elastic constants, 8 runs (3 atoms): from 11 s (576 k-points) to 16 s (864 k-points) on 4 vCPUs (Intel Xeon), summing to 1.8 min.", "r²SCAN single point for the elastic constants, 4 runs (3 atoms, 23×23×23 k-mesh): 4 to 20 s each on 16 vCPUs, summing to 52 s.", "r²SCAN0 single point for the elastic constants, 4 runs (3 atoms, 864 k-points): 25 s to 1.9 min each on 16 vCPUs, summing to 3.7 min.", "Together these used 5.1 vCPU-hours."]}}